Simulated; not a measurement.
{"formula": "Al2AsP", "space_group": "P-4m2", "property": "electric field gradients and quadrupole couplings", "method": {"name": "r²SCAN", "program": "dft", "known_error": "In our tests on 74 crystals, 83 quadrupole couplings of various elements lay typically 10% from the measured ones, and within 25% four times in five, though small ones can be far off."}, "notes": ["The gradients are for atoms at rest. Vzz is the tensor's principal value of largest size. A coupling is the size of eQVzz/h, for the isotope's tabulated quadrupole moment Q (Stone, IAEA, INDC(NDS)-0833, 2021).", "The remaining notes are on the crystal's structure and ground state.", "The gap in r²SCAN is typically 20 to 30% too narrow, by our tests."], "caution": "Some of these results are doubtful; see the notes after them.", "structure": {"cell": {"a": 3.943, "c": 5.578}, "sites": [["Al", "2g", 0, 0.5, 0.2581], ["As", "1a", 0, 0, 0], ["P", "1c", 0.5, 0.5, 0.5]], "relaxed_in": "r²SCAN", "starting_structure": "a calculated one, made by putting other elements into a structure from the Materials Project or the Crystallography Open Database and relaxing it with the learned potential PET-OMat"}, "values": {"sites": {"Al": {"Vzz_1e21_V_per_m2": -0.17, "asymmetry": 0.83, "isotope": "27Al", "quadrupole_coupling_size_MHz": 0.603, "highest_NQR_line_MHz": 0.164}, "As": {"Vzz_1e21_V_per_m2": 1.4, "asymmetry": 0.0, "Vzz_axis": "along c", "isotope": "75As", "quadrupole_coupling_size_MHz": 10.6, "highest_NQR_line_MHz": 5.28}, "P": {"Vzz_1e21_V_per_m2": -0.58, "asymmetry": 0.0}}}, "ground_state": {"method": "r²SCAN", "program": "dft", "energy_above_hull_meV_per_atom": 7, "magnetic_order": "none"}, "notes_on_the_results": {"notes": ["By Löwdin's projections, As's p orbital along the axis of Vzz holds 1.30 electrons, and the two across it 1.31 each on average. These counts move charge from anions to cations, so they compare only between sites with like neighbours, and to about 0.03 electron. In our tests an imbalance of under 0.2 electron followed the gradient poorly.", "Where the asymmetry is near 1, Vzz's sign and axis say little."]}, "run_times": {"this_property": ["r²SCAN single point with electric field gradients (4 atoms, 490 k-points): 8 s on 4 vCPUs (Intel Xeon).", "r²SCAN single point (4 atoms, 490 k-points): 7 s on 4 vCPUs (Intel Xeon).", "Together these used 60 vCPU-seconds."]}}